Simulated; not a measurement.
{"formula": "BiPdTe", "space_group": "P2_13", "property": "surface energy and work function", "of": {"face": "(1 1 1)", "terminations": ["3 Te, with 3 Bi at 0.99 Å beneath it as cut", "Bi, with 4 Pd at 0.41 Å beneath it as cut"]}, "method": {"name": "r²SCAN+rVV10 on a slab", "program": "dft", "known_error": "In our r²SCAN tests, work functions were 0.2 eV too low on average and up to 0.7 (37 faces of 16 crystals), and five elements' mean surface energies within 21% of measurement; compounds' are untested."}, "notes": ["The surface stress is rough: in our test on one face of a metal, it went from 0.8 to 1.9 N/m with the mesh and the thickness.", "The cut breaks 7.7 Pd–Te (2.75 Å), 3.9 Bi–Pd (2.78 Å) and 1.3 Bi–Te (2.98 Å) bonds per nm², besides 15.5 Bi–Te (3.69 to 3.75 Å) contacts, for the two new faces together.", "The slab's two sides differ, so its energy and stress are their means, and any pair of numbers is in the order of the terminations.", "The slab is bare and stoichiometric. A learned potential (PET-OMat) chose its cut and starting positions, from which r²SCAN+rVV10 relaxed it, with its middle held. A reconstruction may have been missed, and no other thickness was tried.", "The values leave out spin–orbit coupling."], "structure": {"cell": {"a": 6.688}, "sites": [["Bi", "4a", 0.3688, 0.3688, 0.3688], ["Pd", "4a", 0.0038, 0.0038, 0.0038], ["Te", "4a", 0.626, 0.626, 0.626]], "relaxed_in": "r²SCAN+rVV10", "starting_structure": "a calculated one from the Materials Project", "slab": {"atoms": 36, "thickness_A": 11.6, "surface_cell": {"a": 9.46, "b": 9.46, "gamma": 60.0}}}, "values": {"mean_surface_energy_J_per_m2": 0.93, "work_function_eV": [4.98, 4.33], "mean_tensile_surface_stress_averaged_over_directions_N_per_m": 1.0, "outer_atoms_move_out_from_slab_middle_A": [{"Te": -0.02}, {"Bi": 0.04}]}, "ground_state": {"method": "r²SCAN+rVV10", "program": "dft", "energy_above_hull_meV_per_atom": 0, "magnetic_order": "none"}, "notes_on_the_results": {"notes": ["Another cut of this face gives 0.89 J/m², as the mean of its two sides.", "Another cut of this face gives 0.9 J/m², as the mean of its two sides."]}, "run_times": {"this_property": ["The learned potential PET-OMat, first guess at the structure, which DFT may not use (12 atoms): 11 s on 4 vCPUs (AMD EPYC).", "The learned potential PET-OMat, screening and relaxations of candidate slabs, 3 runs (at most 112 atoms): from 1.9 min (1 face) to 5.0 min (7 faces) on 16 vCPUs (AMD EPYC), summing to 9.1 min.", "r²SCAN+rVV10 relaxation in a fixed cell, 7 runs (cell with vacuum): from 47 s (36 atoms, 16 k-points, 5 steps) to 7.6 min (72 atoms, 12 k-points, 8 steps) on 16 vCPUs (AMD EPYC), summing to 22 min.", "r²SCAN+rVV10 single point, 11 runs: from 32 s (12 atoms, 810 k-points) to 4.9 min (72 atoms, 24 k-points, cell with vacuum) on 16 vCPUs (AMD EPYC), summing to 21 min.", "Together these used 14 vCPU-hours.", "These runs were for 7 cuts of its faces together."]}}